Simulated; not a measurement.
{"formula": "FeGe2", "space_group": "Fm-3m", "property": "surface energy and work function", "of": {"face": "(1 1 0)", "termination": "half a plane of FeGe2, with FeGe2 at 2.05 Å beneath it as cut"}, "method": {"name": "r²SCAN on a slab", "program": "dft", "known_error": "In our r²SCAN tests on four faces of Fe and Ni, work functions were 0.25 to 1.0 eV too low, and Fe's mean surface energy matched measurement; other magnets' are untested."}, "notes": ["The slab was started in the crystal's magnetic order, and no other was tried at the face.", "The surface stress is rough: in our test on one face of a metal, it went from 0.8 to 1.9 N/m with the mesh and the thickness.", "The moments are sizes, for each element's outermost atoms, however deep those lie. Each is within a sphere whose radius is about 0.4 of its atom's shortest bond, so a change in that bond at the face changes the value by that alone.", "The cut leaves half of one plane on each side, and a face that ends in a whole plane can have very different values.", "The cut breaks 17.0 Fe–Ge (2.50 Å) bonds per nm², for the two new faces together.", "The slab is bare and stoichiometric. A learned potential (PET-OMat) chose its cut and starting positions, from which r²SCAN relaxed it. A reconstruction may have been missed, and no other thickness was tried.", "The remaining notes are on the crystal's structure and ground state.", "r²SCAN puts the magnetic metals Cr, Fe and Co too low in energy beside many of their compounds, so one that has been made can seem unstable, most of all where that element is among its competing phases.", "r²SCAN can give a metal moments that are too large, or that the real one lacks, and can choose the wrong order."], "caution": "The crystal's structure or ground state is in some doubt; see the notes after the results.", "structure": {"cell": {"a": 5.78}, "sites": [["Fe", "4a", 0, 0, 0], ["Ge", "8c", 0.25, 0.25, 0.25]], "relaxed_in": "r²SCAN", "starting_structure": "a guess, made by putting other elements into a known structure and scaling its cell", "slab": {"atoms": 36, "thickness_A": 12.3, "surface_cell": {"a": 4.1, "b": 11.46, "gamma": 90.0}}}, "values": {"surface_energy_J_per_m2": 0.83, "work_function_eV": 4.67, "tensile_surface_stress_averaged_over_directions_N_per_m": 1.4, "outer_atoms_move_out_from_slab_middle_A": {"Fe": -0.08, "Ge": -0.1}, "moment_within_spheres_of_topmost_atoms_μB": {"Fe": 2.53}, "their_moment_within_spheres_in_the_crystal_μB": {"Fe": 2.26}}, "ground_state": {"method": "r²SCAN", "program": "dft", "energy_above_hull_meV_per_atom": 244, "magnetic_order": "antiferromagnetic"}, "notes_on_the_results": {"notes": ["Another cut of this face gives 0.8 J/m².", "The remaining notes are on the crystal's structure and ground state.", "Another structure of this formula, one from the Materials Project in space group I4/mcm, lies 115 meV per atom below the crystal.", "In its magnetic order, a distortion strains the crystal by up to 0.8%, which is averaged out in the structure that is given."]}, "run_times": {"this_property": ["The learned potential PET-OMat, first guess at the structure, which DFT may not use (6 atoms): 9 s on 4 vCPUs (AMD EPYC).", "The learned potential PET-OMat, screening and relaxations of candidate slabs, 3 runs (at most 96 atoms): from 44 s (1 face) to 3.5 min (7 faces) on 16 vCPUs, summing to 5.3 min.", "r²SCAN relaxation in a fixed cell, 4 runs (spin-polarised, cell with vacuum): from 28 s (18 atoms, 63 k-points, 5 steps) to 4.5 min (36 atoms, 30 k-points, 10 steps) on 16 vCPUs (AMD EPYC), summing to 6.8 min.", "r²SCAN single point, 8 runs (spin-polarised): from 18 s (12 atoms, 1,120 k-points) to 3.9 min (36 atoms, 56 k-points, cell with vacuum) on 16 vCPUs, summing to 9.2 min.", "Together these used 5.7 vCPU-hours.", "These runs were for 4 cuts of its faces together."]}}